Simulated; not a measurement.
{"formula": "Rb3TlF6", "space_group": "I4/mmm", "property": "large polarons", "method": {"name": "r²SCAN, by Fröhlich's model and Feynman's solution of it, from the band masses, the Born charges and the vibrations at Γ", "program": "dft", "known_error": "In our tests on six simple semiconductors and halides, the electrons' coupling lay within 20% of the value that follows from measurements in five (listed by Devreese, arXiv:cond-mat/0004497) and was half of it in CuCl (whose measured phonon we took from memory), and holes, edges of d or f bands and compounds of Pb, Bi or Po weren't tested."}, "notes": ["The values leave out spin–orbit coupling.", "The remaining notes are on the crystal's structure and ground state.", "A real form can lie above another if it is made at high pressure or temperature. DFT can also misrank two forms, as r²SCAN puts rutile above anatase, and hcp Co above bcc.", "The gap of a halide in r²SCAN is typically 25 to 35% too narrow, by our tests."], "structure": {"cell": {"a": 6.819, "c": 9.742}, "sites": [["Rb", "2a", 0, 0, 0], ["Rb", "4d", 0, 0.5, 0.25], ["Tl", "2b", 0, 0, 0.5], ["F", "4e", 0, 0, 0.269], ["F", "8j", 0.1876, 0.5, 0]], "relaxed_in": "r²SCAN", "starting_structure": "a calculated one from the Materials Project"}, "values": {"electron_frohlich_coupling": null, "electron_polaron_binding_meV": null, "electron_polaron_mass_m_e": null, "hole_frohlich_coupling": null, "hole_polaron_binding_meV": null, "hole_polaron_mass_m_e": null, "mean_longitudinal_polar_phonon_meV": null}, "ground_state": {"method": "r²SCAN", "program": "dft", "energy_above_hull_meV_per_atom": 103, "magnetic_order": "none"}, "notes_on_the_results": {"notes": ["A vibration at Γ is imaginary, at 118i cm⁻¹, so the crystal would distort. That vibration's kinetic energy is 100% F. The model can't be solved with that vibration. ε∞, which doesn't depend on the vibrations, is 2.04.", "The remaining notes are on the crystal's structure and ground state.", "The crystal lies 103 meV per atom above another structure of this formula, one built by analogy with a form of Rb₃TlCl₆, in space group P2_1/c."]}, "run_times": {"this_property": ["r²SCAN DFPT Γ-point phonons, permittivity and Born charges with their ground state (10 atoms, 75 k-points, further k-points of its own for the field's response): 18 s on 16 vCPUs (AMD EPYC).", "r²SCAN single point with band energies, 2 runs (10 atoms, 75 k-points): 10 s (bands at 42 k-points) and 11 s (bands at 49 k-points) on 4 vCPUs (AMD EPYC).", "Together these used 6.2 vCPU-minutes."]}}